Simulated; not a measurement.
{"title": "β-hydride elimination, on α-cristobalite SiO₂(101) with 4.9 single silanols per nm²: first VO(OiPr)₃ binds at O–H and loses OiPr as iPrOH; and in this step the grafted group's OiPr gives a hydrogen to the central atom and leaves", "sort": "β-hydride elimination", "process": "Steps of this sort occur in a precursor's thermal decomposition, as in chemical vapour deposition. These molecules and this surface are one of many combinations that were calculated for comparison, and need not be a working process.", "equation": "O–VO(OiPr)₂* → O–VHO(OiPr)* + Me₂C=O", "notation": "A star marks what is bound to the surface. The atoms before a grafted atom count the surface's hydrogens that its ligands have taken, and it may be bonded to more. OiPr is isopropoxo.", "surface": "α-cristobalite SiO₂(101) with 4.9 single silanols per nm², carrying the product of O–H* + VO(OiPr)₃ → O–VO(OiPr)₂* + iPrOH. Its V atom is bonded to one O of the face's own", "molecules": ["VO(OiPr)₃, triisopropoxooxovanadium"], "method": {"slab": "The slab was cut from the bulk crystal, with two sheets of tetrahedra. Its lowest layers are held at the bulk's places, and their cut bonds are capped with H. Its top was annealed with the learned potential PET-MAD-S 1.6, and r²SCAN+rVV10 then chose among several forms. The cell has r²SCAN+rVV10's own lattice constants. For this record DFT relaxed all but the 40 held atoms of the slab's 135 (VSi₃₂C₆H₂₉O₆₇), in a periodic cell of 12.86 by 12.86 Å at 99° (1.63 nm²) that is 27.5 Å high.", "dft": "Plane-wave PAW DFT in our DFT code, with a cutoff of 540 eV (around which the plane waves fade out), the Γ point alone, Gaussian smearing of 0.01 eV and a dipole correction. Each gas is one molecule in a box, at the same cutoff. Structures were converged on r²SCAN+rVV10's own forces, to 0.03 eV/Å unless a doubt says otherwise, by our optimiser, in which a learned potential only chooses the next point. Each energy is then a single point with a search for lower electronic states, magnetic ones included. The values in HSE06-D3(BJ), rev-vdW-DF2, RPBE and ωB97M-V are such single points on r²SCAN+rVV10's structures, and not those methods' own minima or saddles. RPBE has no dispersion term, so can put a state that dispersion binds, as it does a large adsorbed molecule, far too high.", "search": "Paths were searched with the potential PET-MAD (PET-MAD-S 1.6, learned from r²SCAN without spin), with D3(BJ) added. From 2 choices of reacting atoms it relaxed 224 poses with the bonds half made, tried to climb from 32 of them to saddles, and drove the bonds from 20 other starts, and found 18 paths, repeats included. A second learned potential made 160 further searches for saddles. The path that is given began as the second potential's proposal. 7 of the lowest paths were then tried in DFT. The record gives one that runs downhill from the gas if there is one, and otherwise the lowest, preferring those without side reactions. Each saddle has a negative curvature in DFT, and was followed down on both sides. A lower path, or another reaction altogether, may exist.", "clusters": "A value “on a cluster” is the slab's in ωB97M-V, plus the named method's less ωB97M-V's on C3H9O4V, which is cut from each structure around the reacting atoms, with H on its 2 cut bonds. A gas is its own cluster. Those runs are our DFT code's, all-electron and scalar-relativistic, with the functionals in x2c-TZVPPall with added diffuse functions, and with no counterpoise correction. CCSD(T) is on restricted Hartree–Fock orbitals, with a frozen core and frozen natural orbitals, in x2c-TZVPPall, and MP2 adds the step to x2c-QZVPPall with diffuse functions, without extrapolating. Whatever the cluster leaves out, such as most of a molecule's binding by dispersion, stays the hybrid's. As a test of the cut, the change from r²SCAN+rVV10 to ωB97M-V in the barrier differs by 0.03 eV between cluster and slab, or 1% of that value.", "zero_point_terms": "They are harmonic, from the vibrations of 15 atoms at and around the reacting bonds, with all the others held. Each is for r²SCAN+rVV10's own states, and needn't suit a method whose value is between others.", "warnings": "The optimiser's points go through the program's interface for dynamics, which can warn of a trajectory's energy whenever the search jumps to an unrelated structure. A real change of electronic state at a given structure shows against its single point, and is then listed as a doubt."}, "known_errors": ["This sort of step hasn't been checked against measurements. Where 17 of our saddles' energies from the gas were set against experiments, mostly for small molecules on silicon and metals, r²SCAN+rVV10 was off by 0.38 eV on average (70% of their mean size), and too low in 16. On the same structures the error was 0.30 eV (55%) in rev-vdW-DF2, 0.28 eV (51%) in RPBE.", "In 97 random steps of this kind, searched with one potential, a second search with twice the tries found a path more than 0.1 eV lower, or one with no barrier, in 16, where barriers averaged 0.9 eV. Three slower ones hadn't ended, and neither search can find a mechanism that wasn't among its routes.", "On our structures, mostly of non-metals, VASP's single points repeated 133 of r²SCAN+rVV10's barriers to 0.008 eV on average (1% of their mean size), and 159 reaction energies to 0.012 eV (1%). A finer k-mesh moved such values by under 0.01 eV on average (under 1%), and by 0.17 eV at most.", "Energies are electronic ones, extrapolated to no smearing, with no zero-point, thermal or entropy terms and no spin–orbit coupling. They hold for this slab and coverage, and the slab's size wasn't varied for this case."], "reacting_bonds": {"site_and_mechanism": "from a CH bonded to two C and one O", "bonds_to_form": ["V112–H121"], "bonds_to_break": ["C115–H121"], "bonds_free_to_break_or_stay": ["V112–O117"]}, "outcome": "One saddle was found on the path. The path's largest rise is from the surface before the step to the products apart.", "values": [{"quantity": "barrier", "definition": "The energy of the saddle less that of the surface before the step. The path itself starts 0.21 eV above the latter, and no barrier between those two was calculated.", "eV": {"r²SCAN+rVV10": 2.0, "CCSD(T) on a cluster": null, "HSE06-D3(BJ)": 2.02, "rev-vdW-DF2": 1.97, "RPBE": 2.21, "ωB97M-V": 1.88}, "agreement": "The slab's 4 methods with dispersion span 0.14 eV, or 7% of r²SCAN+rVV10's value.", "zero_point_term_to_add_eV": {"r²SCAN+rVV10": -0.16}}, {"quantity": "reverse barrier", "definition": "The energy of the saddle less that of the path's end.", "eV": {"r²SCAN+rVV10": 0.32, "CCSD(T) on a cluster": null, "HSE06-D3(BJ)": 0.35, "rev-vdW-DF2": 0.31, "RPBE": 0.34, "ωB97M-V": 0.35}, "agreement": "The slab's 4 methods with dispersion span 0.04 eV, or 12% of r²SCAN+rVV10's value.", "zero_point_term_to_add_eV": {"r²SCAN+rVV10": -0.03}}, {"quantity": "largest rise", "definition": "Each method's own largest rise from one state to a later one, between the reactants and the products, among the states that it calculated. In r²SCAN+rVV10 it's from the surface before the step to the products apart.", "eV": {"r²SCAN+rVV10": 2.62, "CCSD(T) on a cluster": null, "HSE06-D3(BJ)": 2.47, "rev-vdW-DF2": 2.44, "RPBE": 2.21, "ωB97M-V": 2.36}, "agreement": "The slab's 4 methods with dispersion span 0.26 eV, or 10% of r²SCAN+rVV10's value.", "zero_point_term_to_add_eV": {"r²SCAN+rVV10": -0.22}}, {"quantity": "reaction energy", "definition": "The energy of the products apart less that of the surface before the step. It's negative where the step releases energy. The surface after was relaxed from this path's end, and may not be in its lowest form.", "eV": {"r²SCAN+rVV10": 2.62, "CCSD(T) on a cluster": null, "HSE06-D3(BJ)": 2.47, "rev-vdW-DF2": 2.44, "RPBE": 1.77, "ωB97M-V": 2.36}, "agreement": "The slab's 4 methods with dispersion agree on the sign, and span 0.26 eV, or 10% of r²SCAN+rVV10's value. RPBE, without dispersion, has the same sign as r²SCAN+rVV10.", "zero_point_term_to_add_eV": {"r²SCAN+rVV10": -0.22}}, {"quantity": "reaction energy to the lowest product found", "definition": "The same equation's energy, to the lowest product of a separate search over sites and conformers, which a learned potential proposed and DFT relaxed. No path to that product was calculated. This case's series take this value. Its route or site, before it relaxed: from a CH bonded to two C and one O. In it V112 is bonded to O113, H121, O128 and O98; H121 is bonded to V112.", "eV": {"r²SCAN+rVV10": 2.45, "HSE06-D3(BJ)": 2.33, "rev-vdW-DF2": 2.28, "RPBE": 1.66, "ωB97M-V": 2.14}, "agreement": "The slab's 4 methods with dispersion agree on the sign, and span 0.31 eV, or 13% of r²SCAN+rVV10's value. RPBE, without dispersion, has the same sign as r²SCAN+rVV10."}, {"quantity": "reaction energy before anything leaves", "definition": "The energy of the path's end less that of the surface before the step.", "eV": {"r²SCAN+rVV10": 1.68, "CCSD(T) on a cluster": null, "HSE06-D3(BJ)": 1.68, "rev-vdW-DF2": 1.66, "RPBE": 1.88, "ωB97M-V": 1.53}, "agreement": "The slab's 4 methods with dispersion agree on the sign, and span 0.15 eV, or 9% of r²SCAN+rVV10's value. RPBE, without dispersion, has the same sign as r²SCAN+rVV10.", "zero_point_term_to_add_eV": {"r²SCAN+rVV10": -0.13}}, {"quantity": "desorption energy of what leaves", "definition": "The energy of the products apart less that of the path's end. It includes the surface's relaxation afterwards, and no barrier to it was searched for.", "eV": {"r²SCAN+rVV10": 0.94, "CCSD(T) on a cluster": null, "HSE06-D3(BJ)": 0.79, "rev-vdW-DF2": 0.78, "RPBE": -0.11, "ωB97M-V": 0.83}, "agreement": "The slab's 4 methods with dispersion agree on the sign, and span 0.16 eV, or 17% of r²SCAN+rVV10's value. RPBE, without dispersion, has the opposite sign to r²SCAN+rVV10.", "zero_point_term_to_add_eV": {"r²SCAN+rVV10": -0.09}}], "rate_constants": {"about": "log₁₀ of rates in s⁻¹ over one saddle at one site, by harmonic transition-state theory. Each takes its method's energies, and r²SCAN+rVV10's quantum vibrations of the atoms that the zero-point terms cover, with those under 50 cm⁻¹ raised to that. The spread is that of the methods with dispersion. It isn't the whole error, since tunnelling, other paths, anharmonic motion and the other atoms' entropy are left out. None is given where a barrier is too low for the theory, or from a molecule that the method binds by under 3kT. They haven't been checked against measurements, and aren't rates of growth or etching.", "tables": [{"of": "From the surface before the step over the saddle. The products lie above this saddle, so the whole step can be far slower.", "rates": [{"celsius": 100, "log10_per_second": {"r²SCAN+rVV10": -12.3, "HSE06-D3(BJ)": -12.6, "rev-vdW-DF2": -11.9, "RPBE": -15.2, "ωB97M-V": -10.7}, "spread_in_decades": 1.9}, {"celsius": 200, "log10_per_second": {"r²SCAN+rVV10": -6.9, "HSE06-D3(BJ)": -7.2, "rev-vdW-DF2": -6.6, "RPBE": -9.2, "ωB97M-V": -5.7}, "spread_in_decades": 1.5}, {"celsius": 300, "log10_per_second": {"r²SCAN+rVV10": -3.4, "HSE06-D3(BJ)": -3.6, "rev-vdW-DF2": -3.2, "RPBE": -5.3, "ωB97M-V": -2.4}, "spread_in_decades": 1.2}, {"celsius": 400, "log10_per_second": {"r²SCAN+rVV10": -1.0, "HSE06-D3(BJ)": -1.1, "rev-vdW-DF2": -0.7, "RPBE": -2.6, "ωB97M-V": -0.1}, "spread_in_decades": 1.0}]}, {"of": "Backwards from the path's end over the saddle. The molecule can desorb instead, so this doesn't rank gases by how readily they react.", "rates": [{"celsius": 100, "log10_per_second": {"r²SCAN+rVV10": 8.8, "HSE06-D3(BJ)": 8.5, "rev-vdW-DF2": 8.9, "RPBE": null, "ωB97M-V": 8.4}, "spread_in_decades": 0.5}, {"celsius": 200, "log10_per_second": {"r²SCAN+rVV10": 9.7, "HSE06-D3(BJ)": 9.4, "rev-vdW-DF2": 9.8, "RPBE": null, "ωB97M-V": 9.3}, "spread_in_decades": 0.5}, {"celsius": 300, "log10_per_second": {"r²SCAN+rVV10": 10.2, "HSE06-D3(BJ)": 10.0, "rev-vdW-DF2": 10.3, "RPBE": null, "ωB97M-V": 10.0}, "spread_in_decades": 0.3}, {"celsius": 400, "log10_per_second": {"r²SCAN+rVV10": 10.6, "HSE06-D3(BJ)": 10.5, "rev-vdW-DF2": 10.7, "RPBE": null, "ωB97M-V": 10.4}, "spread_in_decades": 0.3}]}]}, "notes": ["CCSD(T) on a cluster gave no energy for the surface before the step, the saddle, the path's end and the surface after the step. Its T₁ diagnostic of 0.028 is too large for one reference to be trusted."], "states": {"about": "All of these are r²SCAN+rVV10's, unless a key names another method. An atom's number is its place in the cell, and a bonded neighbour is any atom within about 1.3 times the sum of the covalent radii, which at a saddle can be a mere contact. Energies count from the surface before the step, with any arriving gas far away. An imaginary wavenumber is from DFT's curvature along a direction that the optimiser's model gave, so its size is a lower limit. Stiff vibrations are the harmonic ones above 1300 cm⁻¹, of the atoms around the reacting bonds alone. A slab's gap and edges are those of the whole thin slab at its k-points, surface states and underside included, so they aren't the material's own. Where a molecule has no bound empty level, its LUMO is a state of its box. The dipole is the whole cell's, and is positive where its positive end is on top.", "in_order": [{"state": "the surface before the step", "is": "a minimum", "energy_eV": 0.0, "lengths_Å": {"V112–H121": 3.2, "C115–H121": 1.1, "V112–O117": 1.74}, "bonded_neighbours_Å": {"V112": "O113 1.59, O117 1.74, O128 1.77, O98 1.77", "C115": "H121 1.10, O117 1.44, C116 1.51, C114 1.52", "O117": "C115 1.44, V112 1.74", "H121": "C115 1.10"}, "bader_charges_e": {"V112": 2.26, "C115": 0.52, "O117": -1.05, "H121": 0.01}, "gap_eV": {"r²SCAN+rVV10": 4.04, "HSE06-D3(BJ)": 5.24}, "band_edges_from_the_vacuum_eV": {"r²SCAN+rVV10": {"highest_filled": -7.28, "lowest_empty": -3.24}, "HSE06-D3(BJ)": {"highest_filled": -8.05, "lowest_empty": -2.81}}, "dipole_e_Å": 0.4}, {"state": "the path's start", "is": "a minimum", "energy_eV": 0.21, "lengths_Å": {"V112–H121": 3.62, "C115–H121": 1.1, "V112–O117": 1.73}}, {"state": "the saddle", "is": "a saddle", "energy_eV": 2.0, "lengths_Å": {"V112–H121": 1.67, "C115–H121": 2.18, "V112–O117": 2.11}, "angles_deg": {"C115–H121–V112": 93, "O117–V112–H121": 75}, "imaginary_wavenumber_per_cm": 101, "bonded_neighbours_Å": {"V112": "O113 1.58, O128 1.75, O98 1.82, O117 2.11, H121 1.67", "C115": "O117 1.25, C116 1.48, C114 1.49", "O117": "C115 1.25, V112 2.11", "H121": "V112 1.67"}, "bader_charges_e": {"V112": 2.15, "C115": 0.96, "O117": -1.25, "H121": -0.37}, "gap_eV": {"r²SCAN+rVV10": 3.51, "HSE06-D3(BJ)": 4.72}, "dipole_e_Å": 0.44}, {"state": "the path's end", "is": "a minimum", "energy_eV": 1.68, "lengths_Å": {"V112–H121": 1.64, "C115–H121": 2.99, "V112–O117": 2.08}, "bonded_neighbours_Å": {"V112": "O113 1.60, O128 1.75, O98 1.81, O117 2.08, H121 1.64", "C115": "O117 1.23, C116 1.48, C114 1.49", "O117": "C115 1.23, V112 2.08", "H121": "V112 1.64"}, "bader_charges_e": {"V112": 2.15, "C115": 0.98, "O117": -1.21, "H121": -0.33}, "gap_eV": {"r²SCAN+rVV10": 3.37, "HSE06-D3(BJ)": 4.63}, "dipole_e_Å": 0.41}, {"state": "the surface after the step", "is": "a minimum", "lengths_Å": {"V112–H121": 1.62}, "stiff_vibrations_per_cm": [1886], "bonded_neighbours_Å": {"V112": "O113 1.60, O128 1.73, O98 1.74, H121 1.62", "H121": "V112 1.62"}, "bader_charges_e": {"V112": 2.12, "H121": -0.33}, "gap_eV": {"r²SCAN+rVV10": 3.84, "HSE06-D3(BJ)": 5.21}, "band_edges_from_the_vacuum_eV": {"r²SCAN+rVV10": {"highest_filled": -8.02, "lowest_empty": -4.19}, "HSE06-D3(BJ)": {"highest_filled": -8.81, "lowest_empty": -3.6}}, "dipole_e_Å": 0.04}, {"state": "the leaving gas", "is": "a molecule of C₃H₆O", "bonded_neighbours_Å": {"C115": "O117 1.21, C114 1.51, C116 1.51", "O117": "C115 1.21"}, "bader_charges_e": {"C115": 1.07, "O117": -1.19}, "homo_lumo_gap_eV": {"r²SCAN+rVV10": 4.62, "HSE06-D3(BJ)": 6.0}}]}, "structures": {"about": "Positions in Å of the reacting groups and the atoms that hold them, with the vacuum along +z. The slab is periodic in its plane, so two bonded atoms may be printed a cell apart. The minima and saddles are r²SCAN+rVV10's.", "the path's start": "O98 1.27 11.17 13.85; V112 1.15 11.70 15.54; O113 2.05 13.01 15.76; C114 3.74 11.13 17.65; C115 2.74 10.02 17.46; C116 3.35 8.76 16.88; O117 1.67 10.42 16.59; H118 3.26 12.03 18.05; H119 4.51 10.81 18.36; H120 4.22 11.39 16.71; H121 2.25 9.79 18.41; H122 3.81 8.97 15.91; H123 2.59 7.99 16.74; H124 4.12 8.37 17.55; O128 -0.51 12.17 15.84", "the saddle": "O98 1.10 11.31 13.74; V112 1.35 11.40 15.54; O113 2.16 12.70 15.92; C114 4.27 9.57 16.91; C115 3.17 9.28 15.96; C116 2.51 7.95 16.01; O117 2.91 10.08 15.03; H118 4.56 10.62 16.87; H119 4.00 9.28 17.92; H120 5.12 8.95 16.61; H121 1.52 10.39 16.87; H122 3.24 7.25 15.60; H123 1.62 7.92 15.38; H124 2.28 7.65 17.03; O128 -0.29 11.71 16.04", "the path's end": "O98 1.32 10.91 13.98; V112 1.27 11.77 15.57; O113 2.16 13.10 15.64; C114 4.52 9.02 16.68; C115 3.18 9.38 16.13; C116 2.24 8.29 15.76; O117 2.89 10.57 16.05; H118 5.27 9.72 16.30; H119 4.47 9.14 17.76; H120 4.80 8.00 16.44; H121 1.02 11.21 17.09; H122 2.70 7.70 14.97; H123 1.28 8.67 15.43; H124 2.12 7.61 16.61; O128 -0.40 12.31 15.61"}, "run_times": ["search for the lowest product with the learned potential PET-MAD and D3(BJ), 2 runs (135 to 147 atoms): 551 to 562 s each on 16 vCPUs (AMD EPYC, Intel Xeon).", "first guesses at the step's saddles with the learned potential PET-MAD and D3(BJ), 2 runs (135 to 147 atoms): 538 to 658 s each on 16 vCPUs (AMD EPYC).", "relaxations with a learned potential, and not DFT, 2 runs (125 to 135 atoms): 12 to 53 s each on one shared H100.", "checks of the proposed structures with the learned potential PET-MAD and D3(BJ), 3 runs (135 to 147 atoms): 86 to 385 s each on 8 vCPUs (AMD EPYC, Intel Xeon).", "r²SCAN+rVV10 relaxation in our DFT code, with the learned potential PET-MAD choosing the steps, 11 runs (112 to 135 atoms): 32 to 211 s each on 16 vCPUs (AMD EPYC, Intel Xeon).", "r²SCAN+rVV10 single point in our DFT code, with a search for lower electronic states, 14 runs (112 to 135 atoms): 43 to 498 s each on 16 vCPUs (AMD EPYC, AMD EPYC 9755, AMD EPYC 9R45, Intel Xeon, Intel Xeon 6975P-C).", "r²SCAN+rVV10 relaxation of a molecule in our DFT code, with the learned potential PET-MAD choosing the steps (35 atoms): 56 s on 16 vCPUs (Intel Xeon).", "r²SCAN+rVV10 single point of a molecule in our DFT code, with a search for lower electronic states (35 atoms): 51 s on 16 vCPUs (AMD EPYC).", "search for the step's paths with the learned potential PET-MAD and D3(BJ) (135 atoms): 5,388 s on 16 vCPUs (AMD EPYC).", "searches for saddles and their ends with a learned potential, and not DFT, 3 runs (135 atoms): 5 to 152 s each on one shared H100.", "turning groups about their bonds, with no energies: 4 s on 4 vCPUs (AMD EPYC).", "r²SCAN+rVV10 search for saddles and their ends in our DFT code, with the learned potential PET-MAD choosing the steps (135 atoms): 1,299 s on 16 vCPUs (AMD EPYC).", "r²SCAN+rVV10 relaxation of a molecule in our DFT code, with the learned potential PET-MAD choosing the steps (10 atoms): 32 s on 8 vCPUs (Intel Xeon).", "r²SCAN+rVV10 single point of a molecule in our DFT code, with a search for lower electronic states (10 atoms): 34 s on 8 vCPUs (Intel Xeon).", "rev-vdW-DF2 single point in our DFT code, with a search for lower electronic states, 2 runs (125 to 135 atoms): 49 to 95 s each on 16 vCPUs (AMD EPYC, AMD EPYC 9755).", "RPBE single point in our DFT code, with a search for lower electronic states, 2 runs (125 to 135 atoms): 36 to 127 s each on 16 vCPUs (AMD EPYC, Intel Xeon).", "HSE06-D3(BJ) single point in our DFT code, with a search for lower electronic states, 2 runs (125 to 135 atoms): 15 to 16 s each on one H100.", "ωB97M-V single point in our DFT code, with a search for lower electronic states, 2 runs (125 to 135 atoms): 50 to 55 s each on one H100.", "rev-vdW-DF2 single point of a molecule in our DFT code, with a search for lower electronic states (10 atoms): 26 s on 8 vCPUs (AMD EPYC).", "RPBE single point of a molecule in our DFT code, with a search for lower electronic states (10 atoms): 11 s on 8 vCPUs (AMD EPYC 9755).", "HSE06-D3(BJ) single point of a molecule in our DFT code, with a search for lower electronic states (10 atoms): 29 s on 8 vCPUs (AMD EPYC 9755).", "ωB97M-V single point of a molecule in our DFT code, with a search for lower electronic states (10 atoms): 131 s on 8 vCPUs (Intel Xeon).", "rev-vdW-DF2 single points on 3 structures in our DFT code, with a search for lower electronic states (135 atoms): 167 s on 16 vCPUs (AMD EPYC).", "RPBE single points on 3 structures in our DFT code, with a search for lower electronic states (135 atoms): 180 s on 16 vCPUs (AMD EPYC).", "HSE06-D3(BJ) single points on 3 structures in our DFT code, with a search for lower electronic states (135 atoms): 44 s on one H100.", "ωB97M-V single points on 3 structures in our DFT code, with a search for lower electronic states (135 atoms): 177 s on one H100.", "r²SCAN+rVV10 force constants by finite differences in our DFT code, 4 runs (125 to 135 atoms): 194 to 1,949 s each on 16 vCPUs (AMD EPYC, Intel Xeon, Intel Xeon 6975P-C).", "r²SCAN+rVV10 force constants by finite differences in our DFT code (10 atoms): 405 s on 8 vCPUs (AMD EPYC 9755).", "single points of a molecule or a capped cluster in HSE06-D3(BJ), ωB97M-V, r²SCAN+rVV10, in a triple-zeta basis, in our DFT code, 5 runs (7 to 17 atoms): 5 to 16 s each on 8 vCPUs (AMD EPYC 9755).", "CCSD(T) of a molecule or a capped cluster in a triple-zeta basis, with MP2 in a quadruple-zeta one, in our DFT code, 3 runs (17 atoms): 99 to 214 s each on 16 vCPUs (AMD EPYC, Intel Xeon).", "CCSD(T) of a molecule or a capped cluster in a triple-zeta basis, with MP2 in a quadruple-zeta one, in our DFT code, 2 runs (7 to 10 atoms): 16 to 26 s each on 8 vCPUs (AMD EPYC 9755)."]}